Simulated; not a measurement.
{"formula": "Ag2BeGeSe4", "space_group": "I-4", "property": "surface energy and band edges", "of": {"face": "(1 1 2)", "terminations": ["half a plane of Se, with Se at 0.14 Å and 2 Se at 0.38 Å beneath it as cut", "half a plane of Se, with Ag2BeGe at 2.23 Å beneath it as cut"]}, "method": {"name": "r²SCAN on a slab", "program": "dft"}, "notes": ["The cut leaves half of one plane on each side, and a face that ends in a whole plane can have very different values.", "The cut breaks 5.3 Ag–Se (2.65 to 2.66 Å), 2.7 Ge–Se (2.39 Å) and 0.9 Be–Se (2.24 Å) bonds per nm², for the two new faces together.", "The slab's two sides differ, so its energy and stress are their means, and any pair of numbers is in the order of the terminations.", "The slab is bare and stoichiometric. A learned potential (PET-OMat) chose its cut.", "The remaining notes are on the crystal's structure and ground state.", "r²SCAN puts Cu's and Ag's filled d levels too high, so such a compound's gap is typically 0.6 to 1.1 eV too narrow, and can close."], "caution": "Some of these results are doubtful; see the notes after them.", "structure": {"cell": {"a": 5.937, "c": 10.444}, "sites": [["Ag", "2a", 0, 0, 0], ["Ag", "2c", 0, 0.5, 0.25], ["Be", "2b", 0, 0, 0.5], ["Ge", "2d", 0, 0.5, 0.75], ["Se", "8g", 0.2022, 0.2414, 0.6183]], "relaxed_in": "r²SCAN", "starting_structure": "a calculated one from the Alexandria database", "slab": {"atoms": 96, "thickness_A": 19.6, "surface_cell": {"a": 8.4, "b": 13.4, "gamma": 90.0}}}, "values": {"mean_surface_energy_J_per_m2": null, "ionisation_energy_eV": null, "electron_affinity_eV": null}, "ground_state": {"method": "r²SCAN", "program": "dft", "energy_above_hull_meV_per_atom": 8, "magnetic_order": "none"}, "notes_on_the_results": {"notes": ["As cut, the slab has an electric field inside, from a polar cut or from charge that passes between its sides, and it wasn't relaxed. Another termination of this face needn't have one. Such a field tilts a slab's levels, and makes its energy depend on its thickness. So its figures are unreliable, and none is given as a value."], "on_the_method": {"known_error": "None applies, since it gives no value."}}, "run_times": {"this_property": ["The learned potential PET-OMat, first guess at the structure, which DFT may not use (8 atoms): 7 s on 4 vCPUs (Intel Xeon).", "The learned potential PET-OMat, screening and relaxations of candidate slabs, 4 runs (at most 128 atoms): from 69 s (1 face) to 5.2 min (14 faces) on 16 vCPUs, summing to 10 min.", "r²SCAN single point, 28 runs: from 16 s (32 atoms, 6 k-points, cell with vacuum) to 12 min (96 atoms, 30 k-points, cell with vacuum) on 16 vCPUs (AMD EPYC), summing to 79 min.", "r²SCAN single point, 11 runs: from 14 s (8 atoms, 64 k-points) to 1.8 min (32 atoms, 15 k-points, cell with vacuum) on 4 vCPUs, summing to 6.1 min.", "r²SCAN relaxation in a fixed cell, 5 runs (cell with vacuum): from 40 s (24 atoms, 9 k-points, 6 steps) to 3.5 min (48 atoms, 12 k-points, 7 steps) on 16 vCPUs, summing to 9.0 min.", "HSE06 single point with band energies (8 atoms, 75 k-points, bands at 3 k-points): 24 s on 16 vCPUs (AMD EPYC).", "r²SCAN single point with band energies, 2 runs (8 atoms, bands at 1 k-point): 10 s (75 k-points) and 10 s (4×4×4 k-mesh) on 4 vCPUs (AMD EPYC).", "r²SCAN single point with band energies (48 atoms, 15 k-points, bands at 22 k-points, cell with vacuum): 2.3 min on 16 vCPUs (AMD EPYC).", "HSE06 single point, 2 runs (cell with vacuum): 14 min (24 atoms, 9 k-points) and 20 min (32 atoms, 6 k-points) on 16 vCPUs (AMD EPYC).", "Together these used 36 vCPU-hours.", "These runs were for 8 cuts of its faces together."]}}